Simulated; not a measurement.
{"formula": "Pd3B", "space_group": "P6_322", "property": "orbital make-up of the electronic states", "method": {"name": "r²SCAN, with Löwdin's projections of the states", "program": "our DFT code", "known_error": "In our tests on 61 crystals, our DFT code and VASP agreed within 0.05 eV on a centre and 1 point on a share nine times in ten, but another choice of orbitals often changes a share by 10 to 60% of itself, and typically moves a centre by 0.1 eV, or by 0.3 for an early metal's d and 0.7 for a metal's p."}, "notes": ["Our DFT code projects the states on free atoms' orbitals, made orthogonal by Löwdin's method, and our own script averages over energy, so counts and shares are approximate.", "A shell's centre is the mean energy of the middle 80% of its filled states, over all its element's atoms, and its marks are the means around their 10% and 90% points. Its count includes its share of the bonds, so a formally empty shell has one too.", "Energies are from the Fermi level, and states are counted down to −12 eV, or −17 for B 2p. A shell may have gaps between its marks, so its centre is a mean and needn't be a level. Weight in a distant band can pull a mark far out, and the centre too.", "Densities of states are of both spins, and are converged to about 5%, except beside narrow peaks and in dips. Those at the Fermi level are averaged over about 0.1 eV, so beside a steep edge they take in its tail.", "The rest of the states lies in shells that aren't named, such as most elements' outer s, or in no orbital, as between the atoms. Most metals' empty p shells aren't projected on, so their neighbours' counts and shares take in part of that weight."], "values": {"filled_shells": {"Pd 4d": {"electrons_per_atom": 9.2, "centre_eV": -3.11, "lower_mark_eV": -5.5, "upper_mark_eV": -1.3}, "B 2p": {"electrons_per_atom": 2.3, "centre_eV": -4.9, "lower_mark_eV": -6.3, "upper_mark_eV": -1.6}}, "states_at_the_fermi_level_per_eV_per_atom": 0.34, "mean_states_per_eV_per_atom_in_ranges_from_the_fermi_level": {"−1.5 to 0 eV": 0.83, "−0.3 to 0 eV": 0.34, "0 to 0.3 eV": 0.36, "0 to 1.5 eV": 0.32}, "shares_at_the_fermi_level_percent": {"Pd 4d": 56, "B 2p": 16, "the rest": 28}, "states_at_the_fermi_level_per_eV_per_atom_of_its_element": {"Pd 4d": 0.25, "B 2p": 0.22}}, "structure": {"cell": {"a": 5.043, "c": 4.821}, "sites": [["Pd", "6g", 0.3221, 0, 0], ["B", "2c", "1/3", "2/3", 0.25]], "relaxed_in": "r²SCAN", "starting_structure": "a calculated one from the Alexandria database"}, "ground_state": {"method": "r²SCAN", "program": "our DFT code", "energy_above_hull_meV_per_atom": 14, "magnetic_order": "none"}, "notes_on_the_results": {"notes": ["Within 1.5 eV of the Fermi level the density of states, per eV and atom and averaged over about 0.1 eV, is highest (1.92) at −1.25 eV. Within 1.5 eV of the Fermi level it is lowest (0.28) at the upper end of that range.", "The remaining notes are on the crystal's structure and ground state.", "The crystal lies 14 meV per atom above another structure of this formula, a measured one (COD 1511295) in space group Pnma."]}, "run_times": {"this_property": ["Our DFT code, r²SCAN single point with density of states (8 atoms, 8×8×8 k-mesh, 3,150-point k-mesh for the density of states): 53 s on 4 vCPUs (AMD EPYC)."]}}